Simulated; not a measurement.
{"formula": "V6NiSb", "space_group": "Pm-3", "property": "magnetic ordering temperature, exchange couplings and magnons", "method": {"name": "r²SCAN linear response, with a classical Monte Carlo", "program": "The DFT code and UppASD 6.0.2"}, "notes": ["The spins are turned slightly, with all the electrons free to relax, and the energy is mapped on E = −Σ J e·e over pairs of unit vectors, so a positive J favours parallel spins.", "The Curie–Weiss temperature is much rougher than an ordering temperature, and can have the wrong sign where couplings compete.", "A coupling's neighbours are the number of such pairs that an atom of its first site has, on average.", "The values leave out spin–orbit coupling.", "The remaining notes are on the crystal's structure and ground state.", "r²SCAN can give a metal moments that are too large, or that the real one lacks, and can choose the wrong order."], "caution": "Some of these results are doubtful; see the notes after them.", "values": {"curie_temperature_K": 61, "mean_field_temperature_K": 89, "curie_weiss_temperature_K": 89, "model_keeps_the_order": true, "magnon_bandwidth_meV": 146, "mean_spins_with_what_they_induce_μB": {"V": 0.65}, "chief_couplings": [{"pair": "V–V", "distance_Å": 2.26, "neighbours": 1, "J_meV": -0.06}, {"pair": "V–V", "distance_Å": 2.53, "neighbours": 1, "J_meV": -7.06}, {"pair": "V–V", "distance_Å": 2.94, "neighbours": 8, "J_meV": -1.76}, {"pair": "V–V", "distance_Å": 4.41, "neighbours": 8, "J_meV": 0.58}, {"pair": "V–V", "distance_Å": 4.8, "neighbours": 2, "J_meV": 3.63}, {"pair": "V–V", "distance_Å": 4.8, "neighbours": 2, "J_meV": 0.96}, {"pair": "V–V", "distance_Å": 4.8, "neighbours": 2, "J_meV": -0.75}, {"pair": "V–V", "distance_Å": 5.3, "neighbours": 2, "J_meV": 1.68}, {"pair": "V–V", "distance_Å": 5.3, "neighbours": 2, "J_meV": 0.7}, {"pair": "V–V", "distance_Å": 5.63, "neighbours": 8, "J_meV": 0.77}, {"pair": "V–V", "distance_Å": 7.06, "neighbours": 1, "J_meV": 2.48}]}, "structure": {"cell": {"a": 4.796}, "sites": [["V", "6f", 0.2359, 0, 0.5], ["Ni", "1a", 0, 0, 0], ["Sb", "1b", 0.5, 0.5, 0.5]], "relaxed_in": "r²SCAN", "starting_structure": "a calculated one from the Open Quantum Materials Database"}, "ground_state": {"method": "r²SCAN", "program": "dft", "energy_above_hull_meV_per_atom": 99, "magnetic_order": "ferromagnetic"}, "notes_on_the_results": {"notes": ["In this calculation it is a metal. The moment on Ni (0.58 μB) counts as induced, and not as a spin. Induced moments are by Hirshfeld's partitioning.", "All of one atom's couplings add up to: V +22.9 meV. The model fades them out between 12 and 24 Å, and each sum is of the faded ones, though the chief couplings are given whole. Couplings that aren't listed change these sums markedly.", "In the model this order is stable against every small turn, so no spiral, canting or other order lies lower.", "Moments this small change their size as they turn, which the model leaves out, so the temperatures may be wrong by a factor of two or more. Couplings that oppose this order cancel 58% of those that favour it. The Monte Carlo's figure is sensitive to errors in that share.", "The magnons are from linear spin-wave theory without anisotropy, and the stiffness D of ħω = Dq² is 355 meV Å². That is an exchange stiffness A of 5.0 pJ/m. But the long waves depend too much on distant couplings for that to be given as a value. The higher magnons would be broadened by the electrons' spin flips. The model holds these small moments at a fixed size, so its magnons may be far off.", "The response is on a k-mesh of 864 points, with a smearing of 0.1 eV.", "A metal's distant couplings converge slowly. In our test on 142 metals of up to 16 atoms, by the force theorem, a k-mesh 1.5 times as fine, with the couplings faded out by 36 Å, changed the mean-field temperature by a median 1%. It changed those stiffnesses and magnon speeds that we would give as values by a median 3%, and one in ten by over 14%, and it reversed the order's stability against small turns in 9 of the metals."]}, "run_times": {"this_property": ["r²SCAN single point (8 atoms, 128 k-points, spin-polarised, light settings): 8 s on 4 vCPUs (Intel Xeon).", "r²SCAN single point with exchange couplings (8 atoms, 864 k-points, spin-polarised): 30 min on 8 vCPUs (Intel Xeon).", "UppASD, classical Heisenberg Monte Carlo temperature scan with the model's ground state and spin waves (6 spins and 9,420 couplings per cell, supercells of some thousands of spins): 8.3 min on 4 vCPUs (AMD EPYC).", "Together these used 4.6 vCPU-hours."]}}